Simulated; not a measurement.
{"material": "P6/mmm TiB₂(10-12) on P4₁32 Mo₃Al₂C(100)", "family": "joints between two conductors", "design": {"substrate": "Mo3Al2C", "film": "TiB2", "fit": 1}, "method": "One abrupt interface between two stoichiometric slabs in vacuum, at 0 K, with the film strained to the substrate. Indices are on the axes of each space group's standard setting. Each crystal was relaxed beforehand in r²SCAN+rVV10 in VASP. The learned potential PET-MAD ranked its faces and endings, and with D3 chose the arrangement, and but for magnetic metals and some other magnets set the film's thinning and inner displacements and each slab's far face, which DFT holds as they are. r²SCAN+rVV10 in our DFT code (PAW, 480 eV, dipole correction) relaxed up to 6 Å on each side of the interface, and the same atoms of each slab alone, for up to three pairs of endings. The values are those of the pair with the highest work of separation less the cost of its two cuts, which is the potential's less what the bare slabs gain in DFT. That pair's bare substrate is then looked up in a table, made once beforehand, of the slabs that this library's calculations relaxed for the same cut of that face. The lowest in the same cell and on the same k-mesh is taken, unless one on another mesh, or in a smaller cell that tiles this one, is clearly lower. Any with more paired anions is passed over. The table's slab is run as it stands, in this cell and on this k-mesh, and here it's 0.27 J/m² lower than the search's own. So the work of separation, the substrate's bare levels and the contact potential are that slab's. The bare film is the search's own, and may not be its lowest.", "check_against_measurements": {"summary": "The works were compared with published values for 30 pairs. The 6 pairs of solid elements, whose values rest on estimated surface energies, were 0.27 J/m² off (root mean square), but the 24 of a metal on a carbide, nitride or boride, mostly measured as liquid drops and then raised by 28% (the median by which the solid metals' calculated surface energies exceed their liquids' measured surface tensions), were 1.3 J/m² too high on average, and their differences hardly beat predicting none (1.15 against 1.26 J/m²). The work functions of 41 faces, nearly all of elements, were 0.31 eV off, and 0.11 eV too low on average. Works between other compounds, and the distance, are unchecked. About a fifth of the library was added after this comparison: most of its magnets, ordered alloys and semimetals, every crystal of over 24 atoms, and those with Pr, Nd or a noble gas.", "properties": {"work of separation": {"bar": "missed, with an error in a change of 1.18 J/m², against a bar of 0.45 and 1.44 for predicting no change", "least_change_taken_as_resolved": "1.45 J/m²"}, "contact potential": {"bar": "missed, with an error in a change of 0.41 eV, against a bar of 0.30 and 0.82 for predicting no change", "least_change_taken_as_resolved": "0.45 eV"}}}, "warnings": ["Nothing tests how far the two crystals would react in time, or whether this interface could be grown. Other faces, endings or oxygen contents can give very different values."], "caution": "Some of these results are doubtful; see the notes after them.", "substrate": {"formula": "Mo3Al2C", "space_group": "P4_132", "lattice_lengths_A": [6.846, 6.846, 6.846], "face": "(100)", "cells_in_the_ending": 1, "outer_planes_before_relaxing": "MoC, MoAl at 0.5 Å, MoAl at 1.3 Å, MoC at 1.7 Å", "on_the_relaxed_bare_face": "each element's outermost atom lies at a depth of 0.0 Å for Al, 0.6 Å for Mo and 1.1 Å for C", "bare_work_function_eV": 4.32}, "film": {"formula": "TiB2", "space_group": "P6/mmm", "lattice_lengths_A": [3.026, 3.026, 3.219], "face": "(10-12)", "cells_in_the_ending": 1, "outer_planes_before_relaxing": "Ti, B at 0.5 Å, B at 0.9 Å, Ti at 1.4 Å", "on_the_relaxed_bare_face": "each element's outermost atom lies at a depth of 0.0 Å for Ti and 0.4 Å for B", "note": "The lattice lengths are the unstrained crystal's, and the bare levels the strained film's.", "bare_work_function_eV": 3.44}, "fit": "5 cells of TiB₂(10-12) on 2 of Mo₃Al₂C(100), with [4-2-2-3] along [010], in 93.7 Å² and 204 atoms; the film is strained by +1.2% and −0.4% in the plane and +0.1% along its normal", "values": {"work_of_separation_J_per_m2": 4.32, "shortest_distance_across_A": 1.64, "contact_potential_eV": -0.88}, "standard_errors": {}, "definitions": {"work_of_separation_J_per_m2": "The energy to part the interface into two relaxed slabs, with the film still strained.", "shortest_distance_across_A": "The shortest distance between an atom of the substrate and one of the film.", "contact_potential_eV": "The film's work function less the substrate's, on the bare faces that join."}, "search": ["the learned potential PET-MAD, with D3's dispersion, relaxed 120 placings of 6 pairs of endings, and has a work of separation of 4.99 J/m² for this one, against its own bare slabs", "Mo₃Al₂C ends, before relaxing and in one cell of its face, in MoC, MoAl at 0.5 Å, MoAl at 1.3 Å, MoC at 1.7 Å", "TiB₂ ends, before relaxing and in one cell of its face, in Ti, B at 0.5 Å, B at 0.9 Å, Ti at 1.4 Å"], "other_endings": ["with Mo₃Al₂C ending in MoAl, MoC at 0.5 Å, MoAl at 1.0 Å, MoAl at 1.8 Å, the search's own cells rank 0.22 J/m² behind in the same DFT, and that pair was taken no further", "with Mo₃Al₂C ending in MoAl, MoAl at 0.9 Å, MoC at 1.3 Å, MoAl at 1.8 Å, the search's own cells rank 0.39 J/m² behind in the same DFT, and that pair was taken no further"], "bonding": "shortest distance across 1.64 Å (B–C, the film's atom first); contacts within 1.17 times their covalent radii and 0.7 Å of both atoms' shortest: B–C 2.1 per nm² at 1.64–1.74 Å, B–Mo 9.6 per nm² at 2.20–2.75 Å, Ti–C 4.3 per nm² at 2.25–2.54 Å, B–Al 2.1 per nm² at 2.28–2.39 Å, Ti–Al 11.7 per nm² at 2.56–3.01 Å, Ti–Mo 12.8 per nm² at 2.57–3.20 Å", "structure": {"cell_A": [[6.846, 0.0, 0.0], [0.0, 13.693, 0.0], [0.0, 0.0, 35.84]], "symbols": "Al Mo Mo Al Mo C Al Mo Mo Al Mo C Al Mo Mo Al Mo C Al Mo Mo Al Mo C Al Mo Mo Al Mo C Al Mo Mo Al Mo C Al Mo Mo Al Mo C Al Mo Mo Al Mo C Al Mo Mo Al Mo C Al Mo Mo Al Mo C Al Mo Mo Al Mo C Al Mo Mo Al Mo C Al Mo Mo Al Mo C Al Mo Mo Al Mo C B B Ti B B Ti B B Ti B B Ti B B Ti B B Ti B B Ti B B Ti B B Ti B B Ti B B Ti B B Ti B B Ti B B Ti B B Ti B B Ti B B Ti B B Ti B B Ti B B Ti B B Ti B B Ti B B Ti B B Ti B B Ti B B Ti B B Ti B B Ti B B Ti B B Ti B B Ti B B Ti B B Ti B B Ti B B Ti B B Ti B B Ti B B Ti B B Ti B B Ti", "substrate_atoms": 84, "positions_from_the_learned_potential_A": [[2.29, 1.86, 6.63], [6.74, 0.86, 6.97], [0.25, 4.29, 7.46], [4.65, 5.84, 7.32], [1.99, 6.47, 8.11], [5.95, 2.66, 7.73], [2.98, 3.89, 8.12], [4.39, 1.46, 8.44], [0.74, 2.01, 9.11], [6.35, 6.33, 9.21], [5.47, 3.73, 9.59], [2.57, 0.93, 9.55], [1.28, 4.64, 9.98], [3.78, 6.05, 10.14], [3.1, 2.55, 10.76], [5.6, 1.24, 10.91], [1.38, 0.32, 11.29], [4.26, 4.28, 11.27], [0.45, 2.96, 11.71], [5.95, 5.47, 11.85], [2.57, 4.8, 12.47], [3.88, 0.46, 12.59], [4.81, 3.08, 12.97], [0.84, 5.97, 12.97], [2.23, 2.24, 13.45], [6.49, 0.78, 13.53], [0.27, 4.29, 14.15], [4.59, 5.57, 14.32], [2.06, 6.63, 14.57], [5.98, 2.52, 14.65], [2.66, 4.12, 15.37], [4.22, 1.37, 15.27], [0.88, 2.01, 15.74], [6.39, 6.24, 16.01], [5.17, 3.74, 16.19], [2.84, 0.74, 16.65], [0.53, 4.17, 17.48], [4.01, 6.32, 17.42], [2.69, 2.68, 17.6], [5.93, 1.6, 17.64], [1.27, 0.16, 17.79], [3.63, 4.4, 17.5], [2.29, 8.71, 6.63], [6.74, 7.71, 6.97], [0.25, 11.13, 7.46], [4.65, 12.69, 7.32], [1.99, 13.32, 8.11], [5.95, 9.51, 7.73], [2.98, 10.73, 8.12], [4.39, 8.3, 8.44], [0.74, 8.86, 9.11], [6.35, 13.17, 9.21], [5.47, 10.58, 9.59], [2.57, 7.78, 9.55], [1.28, 11.48, 9.98], [3.78, 12.9, 10.14], [3.1, 9.4, 10.76], [5.6, 8.09, 10.91], [1.38, 7.17, 11.29], [4.26, 11.13, 11.27], [0.45, 9.81, 11.71], [5.95, 12.32, 11.85], [2.57, 11.65, 12.47], [3.88, 7.3, 12.59], [4.83, 9.96, 12.98], [0.89, 12.85, 13.0], [2.2, 9.04, 13.36], [6.52, 7.68, 13.52], [0.35, 11.12, 14.15], [4.66, 12.43, 14.32], [2.03, 13.37, 14.76], [6.03, 9.43, 14.68], [2.94, 10.73, 15.11], [4.37, 8.22, 15.18], [0.92, 8.88, 15.83], [6.32, 13.19, 16.06], [5.48, 10.56, 16.42], [2.71, 7.71, 16.33], [1.17, 11.35, 16.88], [3.75, 12.49, 16.97], [3.15, 9.44, 17.52], [5.77, 8.3, 17.61], [1.47, 6.85, 17.61], [4.42, 10.89, 18.57], [4.02, 10.98, 29.21], [4.03, 12.69, 28.93], [5.99, 11.71, 28.52], [1.27, 10.65, 28.11], [1.29, 12.35, 27.68], [4.69, 0.38, 27.12], [5.44, 10.28, 26.69], [5.45, 11.98, 26.24], [0.67, 10.95, 25.79], [4.12, 12.65, 25.32], [4.14, 0.65, 24.87], [6.22, 13.31, 24.42], [0.08, 9.53, 23.96], [0.1, 11.23, 23.52], [3.56, 12.93, 23.08], [5.62, 11.89, 22.62], [5.66, 13.59, 22.17], [0.87, 12.54, 21.73], [2.95, 11.51, 21.32], [1.58, 10.48, 20.84], [5.04, 12.17, 20.33], [0.25, 11.15, 19.9], [0.34, 12.8, 19.54], [2.42, 11.76, 19.15], [2.65, 8.24, 29.21], [2.66, 9.95, 28.93], [4.62, 8.97, 28.52], [6.75, 7.91, 28.11], [6.77, 9.61, 27.68], [3.32, 11.34, 27.12], [4.07, 7.54, 26.69], [4.08, 9.24, 26.24], [6.15, 8.21, 25.79], [2.75, 9.91, 25.32], [2.77, 11.61, 24.87], [4.85, 10.57, 24.42], [5.55, 6.79, 23.95], [5.58, 8.49, 23.5], [2.18, 10.19, 23.07], [4.25, 9.15, 22.6], [4.29, 10.85, 22.16], [6.33, 9.83, 21.68], [1.58, 8.78, 21.22], [0.22, 7.77, 20.79], [3.67, 9.5, 20.33], [5.75, 8.47, 19.84], [5.75, 10.21, 19.22], [0.97, 9.16, 18.99], [1.28, 5.5, 29.21], [1.29, 7.21, 28.93], [3.25, 6.23, 28.52], [5.38, 5.17, 28.11], [5.4, 6.87, 27.68], [1.95, 8.6, 27.12], [2.7, 4.8, 26.69], [2.71, 6.5, 26.24], [4.78, 5.47, 25.79], [1.38, 7.17, 25.32], [1.4, 8.87, 24.87], [3.48, 7.83, 24.42], [4.19, 4.06, 23.94], [4.21, 5.75, 23.49], [0.8, 7.45, 23.05], [2.88, 6.42, 22.57], [2.9, 8.12, 22.15], [4.96, 7.1, 21.63], [0.21, 6.05, 21.22], [5.7, 5.01, 20.77], [2.32, 6.75, 20.26], [4.35, 5.73, 19.8], [4.41, 7.48, 19.34], [6.41, 6.28, 19.06], [6.76, 2.77, 29.21], [6.76, 4.48, 28.93], [1.88, 3.5, 28.52], [4.01, 2.43, 28.11], [4.03, 4.13, 27.68], [0.58, 5.86, 27.12], [1.33, 2.06, 26.69], [1.34, 3.77, 26.24], [3.41, 2.73, 25.79], [0.01, 4.43, 25.32], [0.03, 6.13, 24.87], [2.11, 5.09, 24.42], [2.82, 1.32, 23.96], [2.84, 3.02, 23.5], [6.28, 4.72, 23.04], [1.51, 3.68, 22.58], [1.54, 5.38, 22.11], [3.59, 4.35, 21.6], [5.7, 3.29, 21.21], [4.34, 2.25, 20.79], [0.95, 3.95, 20.27], [2.99, 2.88, 19.86], [3.0, 4.67, 19.1], [5.06, 3.65, 19.02], [5.39, 0.03, 29.21], [5.39, 1.74, 28.93], [0.51, 0.76, 28.52], [2.64, 13.39, 28.11], [2.66, 1.4, 27.68], [6.06, 3.12, 27.12], [6.81, 13.01, 26.69], [6.82, 1.03, 26.24], [2.04, 13.69, 25.79], [5.49, 1.69, 25.32], [5.51, 3.39, 24.87], [0.74, 2.35, 24.42], [1.45, 12.27, 23.98], [1.48, 0.28, 23.52], [4.92, 1.99, 23.05], [0.15, 0.94, 22.6], [0.17, 2.64, 22.14], [2.25, 1.61, 21.69], [4.35, 0.55, 21.26], [3.0, 13.2, 20.87], [6.42, 1.18, 20.32], [1.66, 0.15, 20.0], [1.65, 1.81, 19.44], [3.72, 0.76, 19.03]], "relaxed_positions_A": [[2.29, 1.86, 6.63], [6.74, 0.86, 6.97], [0.25, 4.29, 7.46], [4.65, 5.84, 7.32], [1.99, 6.47, 8.11], [5.95, 2.66, 7.73], [2.98, 3.89, 8.12], [4.39, 1.46, 8.44], [0.74, 2.01, 9.11], [6.35, 6.33, 9.21], [5.47, 3.73, 9.59], [2.57, 0.93, 9.55], [1.28, 4.64, 9.98], [3.78, 6.05, 10.14], [3.1, 2.55, 10.76], [5.6, 1.24, 10.91], [1.38, 0.32, 11.29], [4.26, 4.28, 11.27], [0.45, 2.96, 11.71], [5.95, 5.47, 11.85], [2.57, 4.8, 12.47], [3.88, 0.46, 12.59], [4.79, 3.11, 12.99], [0.86, 6.0, 12.98], [2.22, 2.23, 13.42], [6.47, 0.82, 13.53], [0.25, 4.27, 14.14], [4.64, 5.64, 14.39], [2.05, 6.63, 14.63], [5.94, 2.53, 14.67], [2.66, 4.1, 15.26], [4.16, 1.4, 15.28], [0.92, 2.03, 15.73], [6.57, 6.21, 16.06], [5.09, 3.72, 16.19], [2.76, 0.83, 16.68], [0.35, 4.04, 17.55], [4.32, 6.42, 17.35], [2.6, 2.85, 17.62], [5.85, 1.63, 17.63], [1.2, 0.26, 17.83], [3.53, 4.61, 17.58], [2.29, 8.71, 6.63], [6.74, 7.71, 6.97], [0.25, 11.13, 7.46], [4.65, 12.69, 7.32], [1.99, 13.32, 8.11], [5.95, 9.51, 7.73], [2.98, 10.73, 8.12], [4.39, 8.3, 8.44], [0.74, 8.86, 9.11], [6.35, 13.17, 9.21], [5.47, 10.58, 9.59], [2.57, 7.78, 9.55], [1.28, 11.48, 9.98], [3.78, 12.9, 10.14], [3.1, 9.4, 10.76], [5.6, 8.09, 10.91], [1.38, 7.17, 11.29], [4.26, 11.13, 11.27], [0.45, 9.81, 11.71], [5.95, 12.32, 11.85], [2.57, 11.65, 12.47], [3.88, 7.3, 12.59], [4.82, 9.98, 13.06], [0.89, 12.85, 13.04], [2.22, 9.07, 13.38], [6.57, 7.73, 13.56], [0.37, 11.05, 14.18], [4.63, 12.46, 14.33], [1.97, 13.38, 14.84], [6.05, 9.36, 14.79], [2.94, 10.75, 15.17], [4.27, 8.25, 15.19], [1.13, 8.86, 15.89], [6.31, 13.21, 16.04], [5.44, 10.62, 16.37], [2.72, 7.6, 16.47], [1.17, 11.37, 16.94], [3.77, 12.58, 17.03], [3.2, 9.37, 17.63], [5.88, 8.44, 17.59], [1.82, 6.19, 17.7], [4.45, 10.94, 18.59], [4.08, 11.1, 29.26], [4.08, 12.81, 28.97], [6.05, 11.83, 28.57], [1.33, 10.77, 28.15], [1.34, 12.47, 27.72], [4.74, 0.5, 27.17], [5.49, 10.4, 26.74], [5.51, 12.1, 26.29], [0.73, 11.07, 25.84], [4.18, 12.77, 25.37], [4.2, 0.77, 24.92], [6.28, 13.43, 24.47], [0.13, 9.65, 24.01], [0.15, 11.35, 23.57], [3.6, 13.06, 23.11], [5.67, 12.02, 22.65], [5.7, 13.72, 22.2], [0.92, 12.67, 21.78], [2.99, 11.63, 21.35], [1.63, 10.59, 20.87], [5.09, 12.29, 20.35], [0.3, 11.26, 19.92], [0.38, 12.92, 19.6], [2.47, 11.87, 19.18], [2.71, 8.36, 29.26], [2.71, 10.07, 28.97], [4.68, 9.09, 28.57], [6.81, 8.03, 28.15], [6.82, 9.73, 27.72], [3.38, 11.46, 27.17], [4.12, 7.66, 26.74], [4.14, 9.36, 26.29], [6.21, 8.33, 25.84], [2.81, 10.03, 25.37], [2.83, 11.73, 24.92], [4.91, 10.69, 24.47], [5.61, 6.91, 23.99], [5.63, 8.61, 23.55], [2.23, 10.31, 23.12], [4.3, 9.27, 22.65], [4.34, 10.98, 22.2], [6.39, 9.95, 21.73], [1.63, 8.9, 21.28], [0.28, 7.9, 20.81], [3.73, 9.62, 20.39], [5.82, 8.59, 19.86], [5.8, 10.33, 19.29], [1.04, 9.26, 19.06], [1.34, 5.62, 29.26], [1.34, 7.33, 28.97], [3.31, 6.35, 28.57], [5.44, 5.29, 28.15], [5.45, 6.99, 27.72], [2.01, 8.72, 27.17], [2.76, 4.92, 26.74], [2.77, 6.62, 26.29], [4.84, 5.59, 25.84], [1.44, 7.29, 25.37], [1.46, 8.99, 24.92], [3.54, 7.95, 24.47], [4.24, 4.18, 23.98], [4.26, 5.88, 23.53], [0.86, 7.58, 23.09], [2.93, 6.54, 22.62], [2.96, 8.24, 22.18], [5.02, 7.23, 21.68], [0.26, 6.18, 21.25], [5.75, 5.14, 20.79], [2.36, 6.88, 20.29], [4.42, 5.87, 19.82], [4.46, 7.62, 19.33], [6.51, 6.44, 19.06], [6.82, 2.88, 29.26], [6.82, 4.6, 28.97], [1.94, 3.62, 28.57], [4.07, 2.55, 28.15], [4.08, 4.25, 27.72], [0.64, 5.98, 27.17], [1.39, 2.18, 26.74], [1.4, 3.89, 26.29], [3.47, 2.85, 25.84], [0.07, 4.55, 25.37], [0.09, 6.25, 24.92], [2.17, 5.21, 24.47], [2.87, 1.44, 24.0], [2.89, 3.15, 23.53], [6.33, 4.85, 23.07], [1.56, 3.81, 22.62], [1.59, 5.51, 22.14], [3.64, 4.49, 21.64], [5.73, 3.42, 21.22], [4.38, 2.38, 20.8], [0.98, 4.09, 20.31], [3.0, 3.01, 19.91], [3.05, 4.79, 19.23], [5.02, 3.78, 19.05], [5.45, 0.15, 29.26], [5.45, 1.86, 28.97], [0.57, 0.88, 28.57], [2.7, 13.51, 28.15], [2.71, 1.52, 27.72], [6.11, 3.24, 27.17], [6.86, 13.13, 26.74], [6.88, 1.15, 26.29], [2.1, 13.81, 25.84], [5.55, 1.81, 25.37], [5.57, 3.51, 24.92], [0.8, 2.47, 24.47], [1.5, 12.39, 24.02], [1.52, 0.4, 23.56], [4.96, 2.11, 23.08], [0.19, 1.07, 22.64], [0.21, 2.77, 22.17], [2.28, 1.73, 21.72], [4.38, 0.67, 21.27], [3.04, 13.32, 20.89], [6.45, 1.32, 20.36], [1.67, 0.27, 20.03], [1.64, 1.95, 19.48], [3.67, 0.91, 19.05]], "largest_force_eV_per_A": 0.076}, "notes_on_the_results": {"warnings": ["The joined cell has rearranged, moving an atom of Al in Mo₃Al₂C by 1.3 Å, and another search could end elsewhere.", "Alone, the slab of Mo₃Al₂C has rearranged, moving an atom of Mo by 2.7 Å. Its bare levels are that slab's, and the work is measured against it.", "The method joins the film to the table's slab again only where under 0.5 J/m² of work is left, so this joined cell is the search's own, and may not be the lowest. A lower one would have a higher work, and could have another line-up and dipole.", "The comparison with measurements had each search's own bare slabs and joined cell, so it doesn't test a work that is found this way."]}, "run_times": ["structure search with the learned potential PET-MAD and D3 (204 atoms): 744 s on 16 vCPUs (AMD EPYC).", "r²SCAN+rVV10 relaxation of a slab in our DFT code, 7 runs (84 to 204 atoms): 100 to 788 s each on 16 vCPUs (AMD EPYC, Intel Xeon).", "r²SCAN+rVV10 single point of a slab in our DFT code, 7 runs (84 to 204 atoms): 34 to 341 s each on 16 vCPUs (AMD EPYC, Intel Xeon).", "r²SCAN+rVV10 single point of the table's slab in our DFT code (84 atoms): 123 s on 16 vCPUs (Intel Xeon)."]}